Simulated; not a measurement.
{"formula": "LaPt2Zn2", "space_group": "P4/mmm", "property": "relaxed structure and formation energy", "method": {"name": "r²SCAN", "program": "our DFT code", "known_error": "On alloys and other crystals with few anions or none in our tests, it missed measured formation enthalpies by 0.05 eV per atom and volumes by 1.5% on average. Its competing phases and elements may have used any of our builds. Put on one zero, their energies agreed within 0.13 meV per atom in nine of ten, but about one magnetic run in fifty ended in another state."}, "notes": ["A learned potential took the relaxation's first steps, and DFT finished it. No distortion of lower symmetry was looked for, except any that an order of spins or orbitals brings, so the crystal may be unstable against one.", "The values with spin–orbit coupling rest on a further run, with no atom moved. All the others leave it out. In our tests on six compounds, our DFT code and VASP differed by 0.01 eV per atom on average in the coupling's effect on the formation energy.", "The hull is built from a list of measured and predicted phases of these elements, in the same method. Most of those were relaxed by a learned potential and then loosely by DFT, which in a few left the potential's cell as it was.", "In our tests the cohesive energies of 22 transition metals missed by 0.4 eV per atom on average, and a compound carries its elements' errors in proportion.", "The states at the Fermi level are averaged over about 0.1 eV.", "The formation energy is relative to double hcp La, fcc Pt and hcp Zn."], "values": {"formation_energy_eV_per_atom": -0.892, "energy_above_hull_meV_per_atom": 6, "cohesive_energy_eV_per_atom": 4.54, "band_gap_eV": 0.0, "states_at_fermi_level_per_eV_per_atom": 0.46, "unenhanced_sommerfeld_coefficient_mJ_per_K2_per_mol_of_atoms": 1.07, "density_g_per_cm3": 11.19, "volume_Å3_per_atom": 19.58, "magnetic_order": "none", "formation_energy_with_spin_orbit_eV_per_atom": -0.872, "band_gap_with_spin_orbit_eV": 0.0, "states_at_fermi_level_with_spin_orbit_per_eV_per_atom": 0.46, "dimensions_of_bonding": 3, "is_polar": false, "nearest_neighbours_Å": {"Pt–Zn": 2.56, "La–Pt": 3.23}, "neighbours": {"La": "8 Pt at 3.23 Å and 8 Zn at 3.51 Å", "Pt": "4 Zn at 2.56 Å, 2 Pt at 2.68 and 2.99 Å and 4 La at 3.23 Å", "Zn": "4 Pt at 2.56 Å, 4 Zn at 2.94 Å and 4 La at 3.51 Å"}, "lowest_mixture_of_other_formulas": [{"formula": "LaPt3Zn2", "space_group": "P6/mmm", "share_of_atoms": 0.4, "formation_energy_eV_per_atom": -0.927, "structure_is_by_analogy": true}, {"formula": "La3Pt4Zn4", "space_group": "Immm", "share_of_atoms": 0.367, "formation_energy_eV_per_atom": -0.963, "structure_is_from": "the Materials Project"}, {"formula": "LaPt2Zn4", "space_group": "P4_2/mnm", "share_of_atoms": 0.233, "formation_energy_eV_per_atom": -0.74, "structure_is_from": "Alexandria"}], "energy_above_that_mixture_meV_per_atom": 5}, "structure": {"cell": {"a": 4.155, "c": 5.67}, "sites": [["La", "1a", 0, 0, 0], ["Pt", "2h", 0.5, 0.5, 0.2366], ["Zn", "2e", 0, 0.5, 0.5]], "relaxed_in": "r²SCAN", "before_relaxation": {"source": "a calculated one from the Alexandria database", "space_group": "P4/mmm", "cell": {"a": 4.191, "c": 5.697}, "sites": [["La", "1a", 0, 0, 0], ["Pt", "2h", 0.5, 0.5, 0.2342], ["Zn", "2e", 0, 0.5, 0.5]]}}, "notes_on_the_results": {"notes": ["The crystal lies 6 meV per atom above another structure of this formula, one from OQMD in space group I4/mmm. That structure has a formation energy of −0.898 eV per atom and 19.4 Å³ per atom, and is listed with 5 atoms in its primitive cell. On its own mesh of k-points, that structure's gap is zero in r²SCAN.", "No lower state came from starting with parallel or opposed spins."]}, "run_times": {"relaxation_and_ground_state": ["The learned potential PET-MAD, first guess at the structure, which DFT may not use (5 atoms): 9 s on 4 vCPUs (AMD EPYC).", "Our DFT code, r²SCAN single point, 14 runs: from 7 s (5 atoms, 360 k-points, light settings) to 23 s (10 atoms, 216 k-points, spin-polarised, light settings) on 4 vCPUs (Intel Xeon), summing to 3.2 min.", "Our DFT code, r²SCAN relaxation, 2 runs (5 atoms): 15 s (392 k-points, 4 steps) and 21 s (864 k-points, 3 steps) on 4 vCPUs (Intel Xeon).", "Our DFT code, r²SCAN single point with band energies (5 atoms, 490 k-points, bands at 207 k-points): 38 s on 4 vCPUs (Intel Xeon).", "Our DFT code, r²SCAN single point with density of states (5 atoms, 245 k-points, 1,960-point k-mesh for the density of states): 20 s on 4 vCPUs (Intel Xeon).", "Our DFT code, r²SCAN+SOC single point with density of states (5 atoms, 245 k-points, 1,960-point k-mesh for the density of states): 21 s on 16 vCPUs (Intel Xeon).", "Together these used 25 vCPU-minutes."]}}